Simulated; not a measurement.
{"formula": "Ni4Zn3Ga2", "space_group": "C2/m", "property": "Bader charges", "method": {"name": "r²SCAN, with Bader's analysis of the density", "program": "our DFT code", "known_error": "In our tests on over 100 crystals, our DFT code's and VASP's mean charges of an element differed by 0.01 e in the median, and by about 0.3 e at most, in perchlorates, where our DFT code's match a calculation with all the electrons."}, "notes": ["Sites are numbered by element in the order of the structure's list, and are given only where an element's atoms differ by 0.05 e or more.", "A Bader charge is not an oxidation state: in a salt it's usually smaller, and in an alloy it also counts how the atoms share the space.", "Our own script averages the atoms' charges, and gives any maximum of the density on a bond between two like atoms of a non-metal or metalloid to those atoms.", "Electrons between the atoms, as in an electride, count as an atom's unless the density has a maximum there."], "values": {"mean_charges_e": {"Ni": -0.29, "Zn": 0.21, "Ga": 0.27}, "charges_of_unlike_sites_e": {"Zn1": 0.27, "Zn2": 0.18}, "mean_basin_volumes_Å3": {"Ni": 12.2, "Zn": 11.5, "Ga": 12.2}}, "structure": {"cell": {"a": 7.517, "b": 3.786, "c": 7.696, "beta": 99.65}, "sites": [["Ni", "4i", 0.006, 0, 0.3248], ["Ni", "4i", 0.3303, 0, 0.1124], ["Zn", "2a", 0, 0, 0], ["Zn", "4i", 0.3394, 0, 0.4409], ["Ga", "4i", 0.331, 0, 0.7876]], "relaxed_in": "r²SCAN", "starting_structure": "a calculated one from the Alexandria database"}, "ground_state": {"method": "r²SCAN", "program": "our DFT code", "energy_above_hull_meV_per_atom": 44, "magnetic_order": "none"}, "run_times": {"this_property": ["Our DFT code, r²SCAN single point with Bader charges (9 atoms, 845 k-points): 22 s on 16 vCPUs (AMD EPYC)."]}}